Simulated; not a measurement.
{"formula": "SrSbS3", "space_group": "Pnma", "property": "electric field gradients and quadrupole couplings", "method": {"name": "r²SCAN", "program": "dft", "known_error": "In our tests on 74 crystals, 83 quadrupole couplings of various elements lay typically 10% from the measured ones, and within 25% four times in five, though small ones can be far off."}, "notes": ["The gradients are for atoms at rest. Vzz is the tensor's principal value of largest size. A coupling is the size of eQVzz/h, for the isotope's tabulated quadrupole moment Q (Stone, IAEA, INDC(NDS)-0833, 2021). A site's number counts its element's sites in the structure's order.", "Spin–orbit coupling is left out, which can move the gradients at and beside Sb. In our tests it moved some heavy elements' by next to nothing, and Bi's in Bi₂Se₃ by over half."], "caution": "Some of these results are doubtful; see the notes after them.", "values": {"sites": {"Sr": {"Vzz_1e21_V_per_m2": -2.82, "asymmetry": 0.12, "isotope": "87Sr", "quadrupole_coupling_size_MHz": 20.8, "highest_NQR_line_MHz": 3.46}, "Sb": {"Vzz_1e21_V_per_m2": -7.43, "asymmetry": 0.04, "Vzz_axis": "towards a neighbouring S", "isotope": "121Sb", "quadrupole_coupling_size_MHz": 97.5, "highest_NQR_line_MHz": 29.3}, "S1": {"Vzz_1e21_V_per_m2": 14.1, "asymmetry": 0.24, "isotope": "33S", "quadrupole_coupling_size_MHz": 23.6, "highest_NQR_line_MHz": 11.9}, "S2": {"Vzz_1e21_V_per_m2": -11.5, "asymmetry": 0.77, "isotope": "33S", "quadrupole_coupling_size_MHz": 19.4, "highest_NQR_line_MHz": 10.6}, "S3": {"Vzz_1e21_V_per_m2": -7.25, "asymmetry": 0.83, "isotope": "33S", "quadrupole_coupling_size_MHz": 12.2, "highest_NQR_line_MHz": 6.74}}}, "structure": {"cell": {"a": 8.065, "b": 4.016, "c": 14.415}, "sites": [["Sr", "4c", 0.0898, 0.25, 0.1755], ["Sb", "4c", 0.3315, 0.25, 0.936], ["S", "4c", 0.1916, 0.25, 0.7833], ["S", "4c", 0.3547, 0.25, 0.5003], ["S", "4c", 0.4695, 0.25, 0.1147]], "relaxed_in": "r²SCAN", "starting_structure": "a calculated one from the Alexandria database"}, "ground_state": {"method": "r²SCAN", "program": "dft", "energy_above_hull_meV_per_atom": 68, "magnetic_order": "none"}, "notes_on_the_results": {"notes": ["Among the atoms of Sb, Vzz lies along 2 different directions.", "By Löwdin's projections, Sb's p orbital along the axis of Vzz holds 0.80 electrons, and the two across it 0.78 each on average. These counts move charge from anions to cations, so they compare only between sites with like neighbours, and to about 0.03 electron. In our tests an imbalance of under 0.2 electron followed the gradient poorly.", "At Sr, S1, S2 and S3, a coarser mesh of k-points may change the gradient by up to a quarter, or by 0.04 × 10²¹ V/m² where it is small.", "Where the asymmetry is near 1, Vzz's sign and axis say little."]}, "run_times": {"this_property": ["r²SCAN single point with electric field gradients, 2 runs (20 atoms): 7 s (198 k-points) and 26 s (384 k-points) on 16 vCPUs.", "r²SCAN single point (20 atoms, 198 k-points): 15 s on 16 vCPUs (AMD EPYC).", "Together these used 13 vCPU-minutes."]}}